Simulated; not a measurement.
{"formula": "NbS3", "space_group": "P2_1/m", "property": "electric field gradients and quadrupole couplings", "method": {"name": "r²SCAN+rVV10", "program": "dft", "known_error": "In our tests on 74 crystals, 83 quadrupole couplings of various elements lay typically 10% from the measured ones, and within 25% four times in five, though small ones can be far off."}, "notes": ["The gradients are for atoms at rest. Vzz is the tensor's principal value of largest size. A coupling is the size of eQVzz/h, for the isotope's tabulated quadrupole moment Q (Stone, IAEA, INDC(NDS)-0833, 2021). A site's number counts its element's sites in the structure's order."], "caution": "Some of these results are doubtful; see the notes after them.", "structure": {"cell": {"a": 9.588, "b": 3.356, "c": 14.762, "beta": 107.65}, "sites": [["Nb", "2e", 0.024, 0.25, 0.3814], ["Nb", "2e", 0.3384, 0.25, 0.0404], ["Nb", "2e", 0.3949, 0.25, 0.7036], ["S", "2e", 0.1275, 0.25, 0.5645], ["S", "2e", 0.4038, 0.25, 0.2235], ["S", "2e", 0.461, 0.25, 0.9053], ["S", "2e", 0.5835, 0.25, 0.4143], ["S", "2e", 0.7713, 0.25, 0.2527], ["S", "2e", 0.7721, 0.25, 0.6016], ["S", "2e", 0.8272, 0.25, 0.0691], ["S", "2e", 0.8404, 0.25, 0.9321], ["S", "2e", 0.9322, 0.25, 0.7342]], "relaxed_in": "r²SCAN+rVV10", "starting_structure": "a calculated one from the Materials Project"}, "values": {"sites": {"Nb1": {"Vzz_1e21_V_per_m2": -2.69, "asymmetry": 0.2, "Vzz_axis": "at 42° to its shortest bond (to S)", "isotope": "93Nb", "quadrupole_coupling_size_MHz": 20.8, "highest_NQR_line_MHz": 3.45}, "Nb2": {"Vzz_1e21_V_per_m2": -3.1, "asymmetry": 0.52, "Vzz_axis": "at 45° to its shortest bond (to S)", "isotope": "93Nb", "quadrupole_coupling_size_MHz": 24.0, "highest_NQR_line_MHz": 3.91}, "Nb3": {"Vzz_1e21_V_per_m2": -6.18, "asymmetry": 0.6, "Vzz_axis": "along b", "isotope": "93Nb", "quadrupole_coupling_size_MHz": 47.8, "highest_NQR_line_MHz": 7.73}, "S1": {"Vzz_1e21_V_per_m2": 1.96, "asymmetry": 0.6, "isotope": "33S", "quadrupole_coupling_size_MHz": 3.29, "highest_NQR_line_MHz": 1.74}, "S2": {"Vzz_1e21_V_per_m2": -5.31, "asymmetry": 0.96, "isotope": "33S", "quadrupole_coupling_size_MHz": 8.91, "highest_NQR_line_MHz": 5.09}, "S3": {"Vzz_1e21_V_per_m2": 2.18, "asymmetry": 0.18, "isotope": "33S", "quadrupole_coupling_size_MHz": 3.65, "highest_NQR_line_MHz": 1.84}, "S4": {"Vzz_1e21_V_per_m2": -4.81, "asymmetry": 0.25, "isotope": "33S", "quadrupole_coupling_size_MHz": 8.08, "highest_NQR_line_MHz": 4.08}, "S5": {"Vzz_1e21_V_per_m2": 3.15, "asymmetry": 0.98, "isotope": "33S", "quadrupole_coupling_size_MHz": 5.29, "highest_NQR_line_MHz": 3.04}, "S6": {"Vzz_1e21_V_per_m2": 20.5, "asymmetry": 0.1, "isotope": "33S", "quadrupole_coupling_size_MHz": 34.4, "highest_NQR_line_MHz": 17.3}, "S7": {"Vzz_1e21_V_per_m2": 19.6, "asymmetry": 0.08, "isotope": "33S", "quadrupole_coupling_size_MHz": 32.8, "highest_NQR_line_MHz": 16.4}, "S8": {"Vzz_1e21_V_per_m2": 16.1, "asymmetry": 0.14, "isotope": "33S", "quadrupole_coupling_size_MHz": 27.0, "highest_NQR_line_MHz": 13.5}, "S9": {"Vzz_1e21_V_per_m2": 13.5, "asymmetry": 0.17, "isotope": "33S", "quadrupole_coupling_size_MHz": 22.7, "highest_NQR_line_MHz": 11.4}}}, "ground_state": {"method": "r²SCAN+rVV10", "program": "dft", "energy_above_hull_meV_per_atom": 0, "magnetic_order": "none"}, "notes_on_the_results": {"notes": ["By Löwdin's projections, Nb1's d orbitals hold 3.97 electrons, and dxy + dx²−y² − (dxz + dyz)/2 − dz² is −0.03, with z along the axis of Vzz; Nb2's d orbitals hold 3.99 electrons, and dxy + dx²−y² − (dxz + dyz)/2 − dz² is −0.06, with z along the axis of Vzz; Nb3's d orbitals hold 3.81 electrons, and dxy + dx²−y² − (dxz + dyz)/2 − dz² is −0.09, with z along the axis of Vzz. These counts move charge from anions to cations, so they compare only between sites with like neighbours, and to about 0.03 electron. A positive imbalance makes Vzz more positive, but uneven p orbitals, which aren't counted, often outweigh it.", "At S1, S2, S3, S4, S5, S6, S7, S8 and S9, a coarser mesh of k-points may change the gradient by up to a quarter, or by 0.04 × 10²¹ V/m² where it is small.", "Where the asymmetry is near 1, Vzz's sign and axis say little."]}, "run_times": {"this_property": ["r²SCAN+rVV10 single point with electric field gradients, 2 runs (24 atoms): 16 s (216 k-points) and 23 s (480 k-points) on 16 vCPUs (AMD EPYC).", "r²SCAN+rVV10 single point (24 atoms, 192 k-points): 37 s on 16 vCPUs (AMD EPYC).", "Together these used 20 vCPU-minutes."]}}